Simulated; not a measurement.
{"formula": "Sr2TeF2", "space_group": "I4/mmm", "property": "point defect", "of": {"defect": "Te vacancy"}, "method": {"name": "HSE06 supercell at one k-point, with the atoms held where r²SCAN left them after a search in PBEsol, and corrected for its size", "program": "VASP 6.6.1, with our DFT code for the band gap and the permittivities, and pydefect 0.10.1 for the correction", "known_error": "Seven anion vacancies' levels were 0.5 eV from measured ones on average."}, "notes": ["Charges from +2 to 0 were calculated, in a supercell of 60 atoms whose images lie 11.8 Å apart. There, at one mean-value k-point, away from Γ, VASP relaxed six defect structures with PBEsol, and then, with r²SCAN, the best at each charge that the defect held. A relaxation stops, often at its first step in the second functional, once it is predicted to gain under 4 meV more in the first or 8 meV in the second, and that gain is counted. One that runs out of steps may have up to 50 meV left. The size correction (after Kumagai and Oba) uses a static permittivity of 10.7 to 11.8 by axis.", "The remaining notes are on the crystal's structure and ground state.", "The gap in r²SCAN is typically 20 to 30% too narrow, by our tests."], "caution": "Some of these results are doubtful; see the notes after them.", "structure": {"cell": {"a": 4.161, "c": 13.18}, "sites": [["Sr", "4e", 0, 0, 0.3534], ["Te", "2a", 0, 0, 0], ["F", "4d", 0, 0.5, 0.25]], "relaxed_in": "r²SCAN", "starting_structure": "a calculated one, made by putting other elements into a structure from the Materials Project or the Crystallography Open Database and relaxing it with the learned potential PET-OMat"}, "values": {"host_band_gap_eV": 3.12, "stable_charges": [2, 1, 0], "further_charges_may_be_stable": true, "transition_levels": [{"charges": "+2/+1", "above_valence_band_eV": 1.6, "below_conduction_band_eV": 1.52}, {"charges": "+1/0", "above_valence_band_eV": 2.24, "below_conduction_band_eV": 0.88}]}, "ground_state": {"method": "r²SCAN", "program": "our DFT code", "energy_above_hull_meV_per_atom": 16, "magnetic_order": "none"}, "notes_on_the_results": {"notes": ["VASP then ran HSE06 on three of the defect's structures and on the perfect cell, with the atoms held. Those are the states that were stable in r²SCAN or might become so, and the hybrid hasn't tested any other charge. The valence-band top is the perfect cell's highest level, moved by r²SCAN's step from its k-point to the true top, and the gap of 3.1 eV is HSE06's by our DFT code. These values leave out spin–orbit coupling, which narrows the ground state's gap by 0.04 eV.", "As the Fermi level rises through the gap, the defect's charge goes from +2 to +1, then 0. (+2/+1) lies 1.60 eV above the valence-band top and 1.52 eV below the conduction-band bottom. (+1/0) lies 2.24 eV above the valence-band top and 0.88 eV below the conduction-band bottom. No negative state was found to be stable in the gap.", "Counting from the valence-band top, the study from r²SCAN's energies, in the same gap, has (+2/+1) at 1.53 eV; (+1/0) at 2.27 eV.", "At a charge of +2, its 8 nearest Sr (at first 3.52 Å away) move about 0.15 Å outwards, its 8 nearest F (at first 3.90 Å away) move about 0.05 Å inwards, and its 4 nearest Te (at first 4.16 Å away) move about 0.35 Å inwards. At a charge of +1, with one unpaired electron, its 8 nearest Sr (at first 3.52 Å away) move about 0.05 Å outwards, its 8 nearest F (at first 3.90 Å away) move by under 0.05 Å on average, and its 4 nearest Te (at first 4.16 Å away) move about 0.15 Å inwards. At a charge of 0, its 8 nearest Sr (at first 3.52 Å away) move by under 0.05 Å on average, its 8 nearest F (at first 3.90 Å away) move by under 0.05 Å on average, and its 4 nearest Te (at first 4.16 Å away) move about 0.05 Å inwards.", "No run was made at a negative charge, since the search stops where PBEsol shows no level of the defect's own for more electrons, so such a state isn't ruled out.", "HSE06 often makes so wide a gap too narrow, by a few tenths of an eV or, in the widest, by over 2 eV, so levels may lie further from one edge or both than is given, and one just inside the true gap may be missed."]}, "run_times": {"this_property": ["Our DFT code, r²SCAN single point (5 atoms, 72 k-points): 5 s on 4 vCPUs (Intel Xeon).", "Our DFT code, HSE06 single point (5 atoms, 72 k-points): 7 s on 16 vCPUs (AMD EPYC).", "Our DFT code, r²SCAN single point with band energies (5 atoms, 147 k-points, bands at 4 k-points): 6 s on 4 vCPUs (Intel Xeon).", "Our DFT code, r²SCAN DFPT Γ-point phonons, permittivity and Born charges with their ground state (5 atoms, 72 k-points, 243-point k-mesh for the density and further k-points of its own for the field's response): 68 s on 4 vCPUs (Intel Xeon).", "pydefect, finite-size charge corrections, 8 runs: 1 to 3 s each on 4 vCPUs, summing to 19 s.", "Its runs, timed or not, include those on the perfect crystal, and the semilocal search for the defect's structures."]}}